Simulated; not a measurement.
{"property": "hyperfine couplings of a paramagnetic defect, as ESR and ENDOR would see them", "host": "tetragonal SrTiO₃", "formula": "SrTiO3", "defect": "a vacancy of O next to a vacancy of Sr", "symbol": "v_O–v_Sr", "charge": 1, "spin_S": "1/2", "lies_on": "site 2 of O's 2 kinds (4 Sr and 2 Ti at a mean 2.49 Å in the crystal)", "method": "Every coupling is calculated by DFT, and not measured, in the plane-wave PAW program VASP 6.6.1 (a patched build), with the tensors as in Szász, Hornos, Marsman and Gali (Phys. Rev. B 88, 075202). Each is under its method's name: the screened hybrid HSE06; DD-PBE0, an unscreened hybrid with a share of 1/ε∞ = 0.177 of exact exchange (with ε∞ from r²SCAN in our DFT code); the meta-GGA r²SCAN; or the GGA PBEsol. With less exact exchange a trapped carrier tends to spread further. The cell has 130 sites, on r²SCAN's lattice from our DFT code, with the Γ point alone, a cutoff of 400 eV and the PAW files O, Sr_sv_GW and Ti_sv. The starting structure and the spin came from an earlier search over sites, shapes and spins, in r²SCAN and HSE06 in our DFT code. HSE06 relaxed it at that spin, aiming at forces under 0.05 eV/Å. Each method was then made self-consistent at that one structure and spin, from HSE06's orbitals. The contact term includes VASP's perturbative term for the core's polarisation at O and Ti, which VASP finds with a GGA's potential in every method. It leaves out the frozen core's polarisation at Sr. The calculation is scalar-relativistic, with no spin–orbit coupling, and so has no g shift and no orbital term. It has no vibrations either. Nuclear spins, moments and abundances are from EasySpin's table, after Stone (IAEA INDC(NDS)-0658 and 0650).", "lab_check": "For nuclei other than transition-metal guests' own, the method passed its check against 73 measured couplings of 45 centres: HSE06's median error in a coupling's size was 7%, with 65 within 30%. DD-PBE0's was 7%, r²SCAN's 10% and PBEsol's 19%. HSE06's median error in 16 measured quadrupole couplings' sizes was 8%, and 58 of 71 centres had the point group of their source's model. Signs weren't checked, and many of the measured values were read from abstracts or from others' tables. Another 8 measured centres have no finished calculation.", "known_error": "In tests in HSE06 on a few centres, the largest coupling of the atom with the most spin changed by up to 7% in a cell twice as large (5 centres, in SiC, AlN, Si₃N₄ and HfO₂), by up to 3% with a higher cutoff and finer grids (9 centres), and by under 1% when relaxed further (10). In the first two of those tests, weaker couplings changed by up to 11% and 6%. All of those were at the Γ point. For five more centres in smaller cells of InGaZnO₄, In₂O₃ and ZnO, three of them at a mean-value point, the higher cutoff and finer grids changed none by over 4%. In narrower gaps the spin reaches further, and the errors are larger: for Se⁺ in Si, in PBEsol, 512 sites on a mesh changed the nearest Si's coupling by about 20%, and a weaker one by over a factor of two. Each PAW file was tested on a few small radicals or free ions, against all-electron X2C in PySCF in the same functional, with the coupling's operator by our own code. Each isotope below has VASP's error in a for the worst test with s-like spin, and for the worst with pure p or d spin, whose a comes from polarisation alone, where there was such a test. Those errors are percentages of the all-electron HSE06 value, and a positive one lies on the side away from zero. With p or d spin, much of r²SCAN's and PBEsol's difference from HSE06 in a is this error in the core's treatment, so b and the atoms' spins compare the functionals more fairly. The field gradients weren't tested in that way. Quadrupole couplings of B, Zn, Ga, Ge and In may be somewhat off. Searching 61 defects again, with three times the random moves, found a lower state at 7 of their 183 stable charges (4%).", "definitions": "Couplings are for H = S·A·I, with the state's whole spin S, and include the sign of the isotope's magnetic moment. The isotropic part a is the contact term. The axial part b is half of the dipolar principal value of largest size, so an axial tensor has a + 2b along its axis and a − b across it. At g = 2, 28.0 MHz splits a line by 1 mT. Vzz is the electric field gradient's principal value of largest size, and η is |Vxx − Vyy|/|Vzz|. In the methods other than HSE06, b and Vzz are from the principal values whose axes lie nearest to HSE06's. An atom's spin is the net spin, in electrons, of all the space that is nearer to it than to any other atom, so a vacancy's is shared among its neighbours. The parts by angular momentum are those within its PAW sphere, which misses much of a diffuse orbital and can take in some of a neighbour's. Places are in Å from the defect's middle. They and the axes are in the Cartesian frame of the primitive cell below. A small v is a vacancy.", "notes": ["In the search this charge was never the lowest, at any Fermi level in the gap, so it would be seen only out of equilibrium, as after light or irradiation.", "A list of an atom's neighbours stops at twelve, so more can lie within its range of lengths.", "In the search for starts, HSE06's perfect cell of this host gained energy by distorting, so some of the distortion here may be the host's own."], "structure_in_HSE06": {"in_words": "A 12-fold site of Sr is empty. A 6-fold site of O is empty. The two empty sites are 2.67 Å apart.", "atoms_as_element_x_y_z_spin": ["Ti -0.76 -2.27 -1.01 0.00", "Ti 2.20 0.89 -0.88 -0.04", "O 1.99 0.35 -2.72 0.49", "O -0.48 -1.91 -2.82 0.00", "O 3.15 -0.78 -1.08 0.48", "O 0.84 -3.28 -0.94 0.00", "O -2.04 -0.76 -0.99 0.00", "O 0.76 2.05 -1.06 0.01", "O -0.64 -2.13 0.96 0.00", "Sr -0.70 0.66 -3.00 0.00", "O 2.18 0.64 0.98 0.01", "O -3.44 0.71 1.00 0.00", "O -0.67 3.46 1.00 0.00", "O -2.05 -0.72 3.01 0.00", "O 0.73 2.06 3.03 0.00", "O -2.05 2.07 -1.06 0.00", "O 0.79 -0.78 2.99 0.00", "Sr 2.14 -2.18 1.02 0.00", "O -2.09 2.12 3.07 0.00", "Sr 2.12 -2.21 -3.02 0.00", "Ti -0.62 3.32 2.82 0.00", "Ti -3.32 0.63 2.83 0.00", "Ti -3.31 0.58 -0.98 0.00", "Ti -0.65 -2.11 2.82 0.00", "Ti 2.05 0.57 2.91 0.00", "Ti -0.70 3.35 -1.02 0.00"]}, "spin_on_all_atoms_by_element": {"HSE06": {"O": 1.07, "Sr": -0.01, "Ti": -0.06}, "DD-PBE0": {"O": 1.06, "Sr": -0.01, "Ti": -0.06}, "r²SCAN": {"O": 1.07, "Sr": -0.01, "Ti": -0.06}, "PBEsol": {"O": 1.06, "Sr": -0.01, "Ti": -0.05}}, "isotopes": {"¹⁷O": {"I": "5/2", "γ/2π_MHz/T": -5.774, "Q_barn": -0.0256, "natural_abundance_percent": 0.038, "tests_on_radicals": {"with s-like spin": {"all_electron_a_in_HSE06_MHz": -275, "VASP's_error_percent": {"HSE06": 3, "r²SCAN": 15, "PBEsol": 6}}, "with pure p spin": {"all_electron_a_in_HSE06_MHz": -58.8, "VASP's_error_percent": {"HSE06": 5, "r²SCAN": 69, "PBEsol": 19}}, "VASP's_error_in_b_in_HSE06_percent": 2}}, "⁸⁷Sr": {"I": "9/2", "γ/2π_MHz/T": -1.851, "Q_barn": 0.305, "natural_abundance_percent": 7.0, "tests_on_radicals": {"with s-like spin": {"all_electron_a_in_HSE06_MHz": -405, "VASP's_error_percent": {"HSE06": -2, "r²SCAN": 24, "PBEsol": -1}}, "VASP's_error_in_b_in_HSE06_percent": 8}}, "⁴⁷Ti": {"I": "5/2", "γ/2π_MHz/T": -2.404, "Q_barn": 0.302, "natural_abundance_percent": 7.44, "tests_on_radicals": {"with pure d spin": {"all_electron_a_in_HSE06_MHz": 54.8, "VASP's_error_percent": {"HSE06": 21, "r²SCAN": -7}}, "with s-like spin": {"all_electron_a_in_HSE06_MHz": -40.1, "VASP's_error_percent": {"HSE06": -18, "r²SCAN": 28, "PBEsol": -20}}, "VASP's_error_in_b_in_HSE06_percent": 6}}}, "about_the_shells": "No symmetry was imposed on the runs. The approximate point group has those of the crystal's operations that keep the nearby atoms within 0.07 Å (0.2 Å in a flexible network, if its bonds match), and the main spins and their couplings within 15%, in HSE06 or on a mesh if one was run. Spins and tensors are averaged over it, since the supercell and its k-point often have less symmetry than the defect. Where they split like nuclei by more than that, the group found is too low. A shell is the nuclei of one element that lie about as far from the defect's middle and whose principal values match within about 5% of the largest, by symmetry or by chance. Its values are their mean, and its place, neighbours and axis are those of one of them. Only the defect's own atoms, those with the most spin and the most strongly coupled are given, and none that lies nearly as close to the defect's image in the next cell. The values are for one frozen structure, whose spin can be gathered on fewer atoms than ESR finds. A real centre that hops or tunnels between like distortions shows their average, and one on another of the host's sites may differ.", "approximate_point_group": "C1", "shells": [{"nucleus": "¹⁷O", "count": 2, "role": "the one with the most spin in HSE06", "place_Å": "1.99 0.35 -2.72", "neighbours": "2 Ti at 1.93 to 2.30 Å and 3 Sr at 2.58 to 2.94 Å", "spin_on_each_atom": {"HSE06": 0.484, "DD-PBE0": 0.469, "r²SCAN": 0.443, "PBEsol": 0.388}, "spin_in_its_sphere_in_HSE06": {"s": 0.009, "p": 0.413}, "isotropic_a_MHz": {"HSE06": -47.8, "DD-PBE0": -40.5, "r²SCAN": -66.0, "PBEsol": -25.9}, "core's_part_of_a_in_HSE06_MHz": 66.8, "axial_b_MHz": {"HSE06": -76.2, "DD-PBE0": -73.5, "r²SCAN": -69.4, "PBEsol": -58.5}, "principal_values_in_HSE06_MHz": [-200, 29.3, 27.4], "axis_of_b_in_HSE06": "-0.64 0.66 -0.40", "quadrupole_coupling_eQVzz/h_MHz": {"HSE06": -7.67, "DD-PBE0": -7.3, "r²SCAN": -6.58, "PBEsol": -5.33}, "η_in_HSE06": 0.26}, {"nucleus": "¹⁷O", "count": 2, "place_Å": "0.73 2.00 -4.71", "from_the_nearest_atom_with_the_most_spin_Å": 2.89, "neighbours": "2 Ti at 1.95 to 1.98 Å and 2 Sr at 2.60 to 2.67 Å", "spin_on_each_atom": {"HSE06": 0.023, "DD-PBE0": 0.027, "r²SCAN": 0.033, "PBEsol": 0.04}, "spin_in_its_sphere_in_HSE06": {"s": 0.001, "p": 0.021}, "isotropic_a_MHz": {"HSE06": -4.7, "DD-PBE0": -4.38, "r²SCAN": -6.68, "PBEsol": -3.57}, "core's_part_of_a_in_HSE06_MHz": 3.51, "axial_b_MHz": {"HSE06": -4.14, "DD-PBE0": -4.6, "r²SCAN": -5.57, "PBEsol": -6.26}, "principal_values_in_HSE06_MHz": [-13.0, -0.58, -0.54], "axis_of_b_in_HSE06": "0.27 -0.34 0.90", "quadrupole_coupling_eQVzz/h_MHz": {"HSE06": -1.4, "DD-PBE0": -1.28, "r²SCAN": -1.19, "PBEsol": -0.92}, "η_in_HSE06": 0.61}, {"nucleus": "⁸⁷Sr", "count": 1, "place_Å": "2.12 -2.21 -3.02", "from_the_nearest_atom_with_the_most_spin_Å": 2.58, "neighbours": "11 O at 2.58 to 2.82 Å", "spin_on_each_atom": {"HSE06": -0.004, "DD-PBE0": -0.003, "r²SCAN": -0.003, "PBEsol": -0.001}, "spin_in_its_sphere_in_HSE06": {"s": -0.004, "d": -0.003}, "isotropic_a_MHz": {"HSE06": 6.28, "DD-PBE0": 5.58, "r²SCAN": 5.88, "PBEsol": 3.72}, "axial_b_MHz": {"HSE06": -0.46, "DD-PBE0": -0.44, "r²SCAN": -0.4, "PBEsol": -0.34}, "principal_values_in_HSE06_MHz": [7.08, 6.4, 5.37], "axis_of_b_in_HSE06": "0.47 -0.56 0.69", "quadrupole_coupling_eQVzz/h_MHz": {"HSE06": -21.9, "DD-PBE0": -22.4, "r²SCAN": -24.0, "PBEsol": -24.3}, "η_in_HSE06": 0.62}, {"nucleus": "¹⁷O", "count": 1, "place_Å": "0.76 2.05 -1.06", "from_the_nearest_atom_with_the_most_spin_Å": 2.68, "neighbours": "2 Ti at 1.86 to 1.95 Å and 3 Sr at 2.76 to 2.84 Å", "spin_on_each_atom": {"HSE06": 0.011, "DD-PBE0": 0.015, "r²SCAN": 0.021, "PBEsol": 0.029}, "spin_in_its_sphere_in_HSE06": {"p": 0.012}, "isotropic_a_MHz": {"HSE06": -1.75, "DD-PBE0": -1.72, "r²SCAN": -3.07, "PBEsol": -1.77}, "core's_part_of_a_in_HSE06_MHz": 1.91, "axial_b_MHz": {"HSE06": -2.56, "DD-PBE0": -3.01, "r²SCAN": -3.9, "PBEsol": -4.84}, "principal_values_in_HSE06_MHz": [-6.87, 1.21, 0.41], "axis_of_b_in_HSE06": "-0.48 0.38 0.79", "quadrupole_coupling_eQVzz/h_MHz": {"HSE06": -0.97, "DD-PBE0": -0.9, "r²SCAN": -0.82, "PBEsol": -0.77}, "η_in_HSE06": 0.57}, {"nucleus": "¹⁷O", "count": 1, "place_Å": "2.18 0.64 0.98", "from_the_nearest_atom_with_the_most_spin_Å": 2.68, "neighbours": "2 Ti at 1.87 to 1.94 Å and 3 Sr at 2.77 to 2.84 Å", "spin_on_each_atom": {"HSE06": 0.01, "DD-PBE0": 0.013, "r²SCAN": 0.019, "PBEsol": 0.028}, "spin_in_its_sphere_in_HSE06": {"p": 0.011}, "isotropic_a_MHz": {"HSE06": -1.61, "DD-PBE0": -1.64, "r²SCAN": -3.01, "PBEsol": -1.9}, "core's_part_of_a_in_HSE06_MHz": 1.75, "axial_b_MHz": {"HSE06": -2.35, "DD-PBE0": -2.8, "r²SCAN": -3.7, "PBEsol": -4.71}, "principal_values_in_HSE06_MHz": [-6.31, 1.1, 0.37], "axis_of_b_in_HSE06": "0.60 -0.53 -0.60", "quadrupole_coupling_eQVzz/h_MHz": {"HSE06": -0.95, "DD-PBE0": -0.88, "r²SCAN": -0.81, "PBEsol": -0.74}, "η_in_HSE06": 0.77}, {"nucleus": "⁴⁷Ti", "count": 1, "place_Å": "2.20 0.89 -0.88", "from_the_nearest_atom_with_the_most_spin_Å": 1.93, "neighbours": "5 O at 1.76 to 1.93 Å", "spin_on_each_atom": {"HSE06": -0.043, "DD-PBE0": -0.039, "r²SCAN": -0.038, "PBEsol": -0.029}, "spin_in_its_sphere_in_HSE06": {"s": -0.002, "p": -0.004, "d": -0.041}, "isotropic_a_MHz": {"HSE06": 5.78, "DD-PBE0": 5.24, "r²SCAN": 7.07, "PBEsol": 4.07}, "core's_part_of_a_in_HSE06_MHz": -2.08, "axial_b_MHz": {"HSE06": -0.12, "DD-PBE0": -0.08, "r²SCAN": -0.05, "PBEsol": 0.1}, "principal_values_in_HSE06_MHz": [5.97, 5.83, 5.55], "axis_of_b_in_HSE06": "0.64 0.76 0.09", "quadrupole_coupling_eQVzz/h_MHz": {"HSE06": 54.8, "DD-PBE0": 54.1, "r²SCAN": 54.7, "PBEsol": 51.5}, "η_in_HSE06": 0.1}, {"nucleus": "⁸⁷Sr", "count": 1, "place_Å": "4.91 0.63 -2.99", "from_the_nearest_atom_with_the_most_spin_Å": 2.94, "neighbours": "12 O at 2.64 to 2.96 Å", "spin_on_each_atom": {"HSE06": -0.004, "DD-PBE0": -0.003, "r²SCAN": -0.003, "PBEsol": -0.002}, "spin_in_its_sphere_in_HSE06": {"s": -0.001, "d": -0.002}, "isotropic_a_MHz": {"HSE06": 2.26, "DD-PBE0": 2.0, "r²SCAN": 2.63, "PBEsol": 1.32}, "axial_b_MHz": {"HSE06": 0.16, "DD-PBE0": 0.13, "r²SCAN": 0.14, "PBEsol": 0.05}, "principal_values_in_HSE06_MHz": [2.59, 2.16, 2.04], "axis_of_b_in_HSE06": "0.85 0.33 -0.42", "quadrupole_coupling_eQVzz/h_MHz": {"HSE06": -19.1, "DD-PBE0": -19.0, "r²SCAN": -19.2, "PBEsol": -17.5}, "η_in_HSE06": 0.73}, {"nucleus": "⁴⁷Ti", "count": 1, "place_Å": "2.15 0.65 -4.99", "from_the_nearest_atom_with_the_most_spin_Å": 2.3, "neighbours": "6 O at 1.80 to 2.30 Å", "spin_on_each_atom": {"HSE06": -0.005, "DD-PBE0": -0.005, "r²SCAN": -0.006, "PBEsol": -0.005}, "spin_in_its_sphere_in_HSE06": {"d": -0.005}, "isotropic_a_MHz": {"HSE06": 0.94, "DD-PBE0": 0.89, "r²SCAN": 1.34, "PBEsol": 0.8}, "core's_part_of_a_in_HSE06_MHz": -0.25, "axial_b_MHz": {"HSE06": -0.35, "DD-PBE0": -0.35, "r²SCAN": -0.31, "PBEsol": -0.3}, "principal_values_in_HSE06_MHz": [1.33, 1.24, 0.24], "axis_of_b_in_HSE06": "0.01 -0.14 0.99", "quadrupole_coupling_eQVzz/h_MHz": {"HSE06": 26.7, "DD-PBE0": 25.9, "r²SCAN": 26.1, "PBEsol": 22.0}, "η_in_HSE06": 0.22}], "agreement_between_methods": {"about": "Each is against HSE06. The overlap is 1 − Σ|s − s′|/Σ(|s| + |s′|) over all atoms, and is 1 where their spins are the same. The counts and the mean are over the shells above that have a principal value of 5 MHz or more in HSE06, and the mean is of the changes' sizes, in the principal value whose axis lies nearest to that of HSE06's largest.", "DD-PBE0": {"overlap_of_the_atoms'_spins": 0.97, "shells_with_the_same_sign_of_a": "6 of 6", "same_strongest_shell": true, "mean_change_in_the_largest_principal_value_percent": 10}, "r²SCAN": {"overlap_of_the_atoms'_spins": 0.92, "shells_with_the_same_sign_of_a": "6 of 6", "same_strongest_shell": true, "mean_change_in_the_largest_principal_value_percent": 32}, "PBEsol": {"overlap_of_the_atoms'_spins": 0.82, "shells_with_the_same_sign_of_a": "6 of 6", "same_strongest_shell": true, "mean_change_in_the_largest_principal_value_percent": 45}}, "host_crystal": {"space_group": "I4/mcm", "primitive_cell_Å": ["-5.5178 0.0000 0.0000", "0.0000 -5.5178 0.0000", "2.7589 2.7589 3.9129"], "supercell_matrix": [[-2, 1, 0], [-1, -1, 1], [2, 1, 3]], "nearest_image_Å": 12.3}, "run_times": ["a rough start in PBEsol or PBEsol+U, an HSE06 relaxation, and the couplings in HSE06 and then in the three other methods, in VASP (128 atoms): 4,880 s on 16 vCPUs (AMD EPYC)."]}